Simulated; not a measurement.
{"material": "MgB₂ on InAlP₂(001)", "family": "metallic compounds on III–V and II–VI semiconductors", "design": {"semiconductor": "InAlP2", "face": "(001)", "contact": "MgB2"}, "name": "MgB₂ on InAlP₂(001)", "semiconductor": "InAlP2", "semiconductor_face": "(001)", "contact": "MgB2", "contact_structure": "relaxed from COD 1000026", "contact_space_group": "P6/mmm", "spin": "none, so any magnetic order is left out", "terminating_element": null, "segregated_element": null, "method": "Periodic cells of alternating semiconductor and contact, each with two interfaces and its own orientation of the contact, which takes the strain. The learned potential PET-MAD chose each cell's endings and arrangement. Our DFT code then relaxed all but the semiconductor's middle in r²SCAN (PAW, 480 eV). A barrier joins r²SCAN's Fermi level to the bulk's HSE06 band edges through the electrostatic potential in that middle, with spin–orbit coupling in the valence edge. It and the interface energy are means of the cell's two interfaces. The interface energy is against the bulk semiconductor and the strained contact, whose strain energy is the learned potential's, at the chemical potentials given, which are in the middle of any range that is left free, and against the pure element for any added atoms. That with no reservoir has each cell at the potentials that favour it least, of those that the two crystals allow with the difference between the two mixed elements held as given. A relaxation has settled once its forces are under 0.12 eV/Å and the next step promises under 0.03 eV, or once they are under 0.35 eV/Å and two steps have gained under 0.03 eV.", "check_against_measurements": {"summary": "This method failed its comparison with measurements on such contacts. Against 47 published barriers of cleanly laid contacts on III–V crystals, nearly all pure metals and two on an antimony-covered face, it was 0.30 eV off (root mean square), and 0.19 eV too low on average. The difference between two contacts on one crystal was 0.22 eV off, which is worse than the 0.17 eV of predicting none, though the difference between two semiconductors under one metal did beat that. These compounds, the ordered alloys and interface energies are unchecked. So these values are this method's, and aren't known to be a real contact's.", "properties": {}}, "notes": ["every interface is clean and at 0 K; the search lets the outer 3 to 4 Å of each crystal mix, which for a reactive metal can take up most or all of the contact, as that may be only 11 Å thick", "the search is short and can miss the lowest arrangement, and the barriers have no image lowering or band bending", "the k-mesh is shifted to leave out the zone's centre, so states at a band's very edge aren't sampled; a negative barrier means that the Fermi level lies in the band, and its size is rough", "VASP supplied the band edges' small steps from the k-mesh to the true extrema, and the spin–orbit shift", "the two mixed elements' chemical potentials differ as the energies of formation of InP and AlP do, or as nearly as the contact allows", "InAlP₂ is an ordered crystal, which stands for the alloy with equal parts"], "caution": "Some of these results are doubtful; see the notes after them.", "electron_barrier_eV": 0.48, "hole_barrier_eV": 1.75, "hse06_band_gap_eV": 2.23, "interface_energy_J_per_m2": 0.34, "interface_energy_with_no_reservoir_J_per_m2": 0.82, "values_are": "means over the cells", "cells_without_a_result": 0, "barrier_standard_error_eV": 0.21, "barrier_standard_error_is": "from the difference between a cell's two interfaces", "chemical_potentials_against_the_elements_eV": {"In": -0.36, "Al": -1.1, "P": -0.36, "Mg": -0.27, "B": -0.14}, "cells": [{"contact_face": "(0001)", "contact_strains_percent": [2.8, -4.0], "area_angstrom2": 96.6, "formula": "Al24B96In24Mg61P54", "electron_barrier_eV": 0.58, "hole_barrier_eV": 1.65, "interface_energy_J_per_m2": 0.61, "rough_electron_barriers_at_the_semiconductors_upper_and_lower_faces_from_the_field_in_its_middle_eV": [0.15, 1.01], "k_mesh": [4, 4, 1], "largest_force_eV_per_angstrom": 0.106, "relaxation_settled": true, "thickest_mixed_layer_angstrom": 1.0, "contact_atoms": 157, "contact_atoms_over_3.6_angstrom_from_the_semiconductors": 130, "structure_from_the_learned_potential": {"lattice_angstrom": [[4.012, 8.024, 0.0], [-8.024, 8.024, 0.0], [-1.236, -1.789, 40.542]], "species": ["B", "B", "B", "B", "B", "B", "B", "B", "B", "B", "B", "B", "B", "B", "B", "B", "B", "B", "B", "B", "B", "B", "B", "B", "Mg", "Mg", "Mg", "Mg", "Mg", "Mg", "Mg", "Mg", "Mg", "Mg", "Mg", "Mg", "P", "P", "P", "P", "P", "P", "In", "In", "In", "In", "In", "In", "P", "P", "P", "P", "P", "P", "Al", "Al", "Al", "Al", "Al", "Al", "P", "P", "P", "P", "P", "P", "In", "In", "In", "In", "In", "In", "P", "P", "P", "P", "P", "P", "Al", "Al", "Al", "Al", "Al", "Al", "P", "P", "P", "P", "P", "P", "In", "In", "In", "In", "In", "In", "P", "P", "P", "P", "P", "P", "Al", "Al", "Al", "Al", "Al", "Al", "P", "P", "P", "P", "P", "P", "In", "In", "In", "In", "In", "In", "P", "P", "P", "P", "P", "P", "Al", "Al", "Al", "Al", "Al", "Al", "Mg", "P", "P", "P", "P", "P", "P", "Mg", "Mg", "Mg", "Mg", "Mg", "Mg", "Mg", "Mg", "Mg", "Mg", "Mg", "Mg", "B", "B", "B", "B", "B", "B", "B", "B", "B", "B", "B", "B", "B", "B", "B", "B", "B", "B", "B", "B", "B", "B", "B", "B", "Mg", "Mg", "Mg", "Mg", "Mg", "Mg", "Mg", "Mg", "Mg", "Mg", "Mg", "Mg", "B", "B", "B", "B", "B", "B", "B", "B", "B", "B", "B", "B", "B", "B", "B", "B", "B", "B", "B", "B", "B", "B", "B", "B", "Mg", "Mg", "Mg", "Mg", "Mg", "Mg", "Mg", "Mg", "Mg", "Mg", "Mg", "Mg", "B", "B", "B", "B", "B", "B", "B", "B", "B", "B", "B", "B", "B", "B", "B", "B", "B", "B", "B", "B", "B", "B", "B", "B", "Mg", "Mg", "Mg", "Mg", "Mg", "Mg", "Mg", "Mg", "Mg", "Mg", "Mg", "Mg"], "cartesian_positions_angstrom": [[-1.804, 7.311, -15.029], [-5.151, 12.656, -15.02], [-6.382, 8.18, -15.011], [2.66, 8.188, -15.011], [0.989, 10.882, -15.016], [-0.128, 4.658, -15.02], [-3.366, 8.189, -15.01], [-3.133, 4.648, -15.006], [-0.356, 8.195, -15.007], [-0.022, 2.815, -15.011], [1.199, 7.304, -15.003], [-1.465, 1.928, -15.005], [1.315, 5.546, -14.998], [-2.025, 10.909, -14.986], [-5.044, 10.869, -14.986], [-2.137, 12.648, -14.981], [-4.814, 7.298, -14.981], [-1.682, 5.555, -14.99], [-6.498, 9.945, -14.973], [-0.471, 10.01, -14.972], [-3.819, 15.324, -14.947], [-3.483, 10.003, -14.953], [-3.695, 13.534, -14.929], [-4.689, 5.52, -14.934], [-1.517, 3.738, -13.523], [1.363, 3.728, -13.503], [-1.931, 9.15, -13.462], [1.074, 9.104, -13.429], [-4.914, 9.04, -13.38], [-6.233, 6.349, -13.3], [2.728, 6.351, -13.303], [-3.203, 6.46, -13.256], [-0.45, 11.793, -13.245], [-3.698, 11.792, -13.229], [-0.26, 6.534, -13.186], [0.081, 0.901, -13.136], [2.104, 8.039, -11.481], [-1.893, 7.823, -11.445], [-6.092, 8.086, -11.428], [-2.052, 12.051, -11.409], [-5.696, 12.145, -11.378], [-2.407, 4.048, -11.362], [-1.995, 9.977, -9.927], [-2.02, 2.028, -9.882], [-5.99, 10.108, -9.868], [-6.021, 6.037, -9.848], [2.021, 6.083, -9.821], [-2.028, 5.954, -9.755], [0.004, 2.04, -8.328], [-3.984, 10.013, -8.314], [-0.012, 9.998, -8.312], [0.015, 6.013, -8.271], [-3.999, 14.078, -8.268], [-4.046, 6.033, -8.247], [-3.994, 12.035, -7.012], [-0.011, 12.014, -7.0], [0.009, 0.038, -6.995], [0.013, 4.007, -6.98], [-0.003, 8.029, -6.982], [-4.016, 8.042, -6.973], [-2.005, 12.03, -5.696], [-6.021, 8.034, -5.688], [2.026, 4.006, -5.702], [2.012, 8.028, -5.7], [-2.008, 4.009, -5.706], [-2.006, 8.022, -5.689], [-2.006, 10.03, -4.14], [-6.018, 6.018, -4.14], [-6.018, 10.03, -4.14], [2.006, 6.018, -4.14], [2.006, 10.03, -4.14], [-2.006, 6.018, -4.14], [0.0, 10.03, -2.588], [-4.012, 6.018, -2.588], [-4.012, 10.03, -2.588], [-4.012, 14.041, -2.588], [0.0, 2.006, -2.588], [0.0, 6.018, -2.588], [0.0, 12.035, -1.294], [-4.012, 8.024, -1.294], [-4.012, 12.035, -1.294], [0.0, 0.0, -1.294], [0.0, 4.012, -1.294], [0.0, 8.024, -1.294], [-2.006, 12.035, 0.0], [-6.018, 8.024, 0.0], [2.006, 4.012, 0.0], [2.006, 8.024, 0.0], [-2.006, 4.012, 0.0], [-2.006, 8.024, 0.0], [-2.006, 10.03, 1.552], [-6.018, 6.018, 1.552], [-6.018, 10.03, 1.552], [2.006, 6.018, 1.552], [2.006, 10.03, 1.552], [-2.006, 6.018, 1.552], [0.0, 10.03, 3.104], [-4.012, 6.018, 3.104], [-4.012, 10.03, 3.104], [-4.012, 14.041, 3.104], [0.0, 2.006, 3.104], [0.0, 6.018, 3.104], [0.0, 12.035, 4.398], [-4.012, 8.024, 4.398], [-4.012, 12.035, 4.398], [0.0, 0.0, 4.398], [0.0, 4.012, 4.398], [0.0, 8.024, 4.398], [-2.002, 12.048, 5.713], [-6.008, 8.016, 5.71], [2.002, 4.01, 5.715], [2.002, 8.01, 5.716], [-2.007, 4.005, 5.699], [-2.006, 8.009, 5.696], [-2.029, 10.02, 7.205], [-2.012, 6.007, 7.216], [-1.99, 2.007, 7.231], [-6.012, 10.022, 7.241], [2.062, 6.008, 7.262], [-2.07, 14.052, 7.263], [-0.018, 10.007, 8.734], [0.005, 1.949, 8.773], [-3.996, 10.061, 8.774], [-4.031, 6.017, 8.879], [0.014, 5.969, 8.88], [-4.013, 14.054, 8.903], [0.057, 8.093, 10.112], [-0.092, 11.907, 10.132], [-3.957, 12.013, 10.154], [-4.12, 8.148, 10.154], [0.154, 3.842, 10.172], [3.962, 8.061, 10.205], [-2.012, 5.951, 10.466], [-2.0, 3.704, 11.396], [-2.0, 8.172, 11.45], [-6.074, 8.249, 11.483], [-5.883, 11.852, 11.5], [1.916, 8.149, 11.536], [-1.987, 11.926, 11.536], [-4.96, 9.988, 13.334], [-1.849, 10.014, 13.37], [1.27, 9.976, 13.373], [0.235, 1.93, 13.41], [-0.12, 7.352, 13.438], [-3.523, 12.638, 13.486], [-4.523, 4.63, 13.498], [-3.155, 7.311, 13.549], [2.864, 7.266, 13.602], [-1.492, 4.666, 13.603], [-6.154, 7.232, 13.629], [1.506, 4.694, 13.634], [-0.252, 9.099, 15.039], [-0.381, 10.868, 15.05], [-3.4, 10.869, 15.058], [-3.272, 9.107, 15.055], [-1.38, 2.834, 15.098], [0.067, 3.724, 15.103], [2.753, 9.099, 15.11], [-3.048, 5.52, 15.11], [-0.044, 5.553, 15.117], [-7.722, 8.209, 15.119], [-4.608, 6.408, 15.126], [-2.943, 3.728, 15.115], [-4.718, 8.218, 15.122], [-3.602, 14.42, 15.132], [-1.598, 6.45, 15.125], [-1.706, 8.218, 15.121], [-6.394, 10.859, 15.129], [-4.947, 11.754, 15.14], [-6.274, 9.103, 15.14], [-1.942, 11.756, 15.148], [1.301, 8.209, 15.151], [-2.047, 13.514, 15.159], [-5.055, 13.537, 15.169], [1.408, 6.441, 15.178], [-3.159, 7.321, 16.875], [-1.492, 4.632, 16.876], [0.183, 1.96, 16.879], [-6.166, 7.313, 16.887], [-4.499, 4.626, 16.882], [1.183, 9.985, 16.866], [2.86, 7.319, 16.896], [-3.494, 12.646, 16.894], [-1.824, 9.986, 16.86], [-0.155, 7.325, 16.885], [1.517, 4.629, 16.891], [-4.83, 9.987, 16.876], [-1.711, 8.2, 18.589], [-0.042, 5.525, 18.591], [-6.393, 10.871, 18.601], [-4.719, 8.2, 18.594], [-3.049, 5.525, 18.586], [-1.379, 2.847, 18.59], [-7.727, 8.2, 18.6], [-2.045, 13.547, 18.599], [-0.376, 10.87, 18.587], [1.297, 8.2, 18.597], [-5.055, 13.548, 18.602], [-3.384, 10.871, 18.595], [-1.597, 6.419, 18.589], [0.073, 3.742, 18.594], [-6.276, 9.094, 18.601], [-4.604, 6.418, 18.592], [-2.935, 3.742, 18.587], [2.75, 9.095, 18.598], [-3.601, 14.44, 18.6], [-1.931, 11.766, 18.596], [-0.259, 9.095, 18.59], [1.411, 6.418, 18.601], [-4.94, 11.766, 18.601], [-3.267, 9.095, 18.59], [-3.159, 7.309, 20.339], [-1.487, 4.634, 20.333], [0.185, 1.959, 20.344], [-6.165, 7.309, 20.343], [-4.495, 4.634, 20.338], [1.188, 9.983, 20.338], [2.862, 7.309, 20.342], [-3.492, 12.657, 20.345], [-1.82, 9.983, 20.339], [-0.15, 7.309, 20.338], [1.522, 4.633, 20.341], [-4.829, 9.982, 20.344], [-1.709, 8.196, 22.074], [-0.037, 5.52, 22.067], [-6.388, 10.872, 22.078], [-4.718, 8.195, 22.082], [-3.047, 5.521, 22.068], [-1.374, 2.849, 22.071], [-7.726, 8.194, 22.079], [-2.043, 13.543, 22.08], [-0.372, 10.872, 22.074], [1.301, 8.195, 22.073], [-5.051, 13.542, 22.077], [-3.38, 10.872, 22.082], [-1.594, 6.416, 22.068], [0.079, 3.743, 22.073], [-6.273, 9.09, 22.083], [-4.603, 6.415, 22.077], [-2.93, 3.743, 22.068], [2.753, 9.088, 22.076], [-3.599, 14.437, 22.08], [-1.927, 11.766, 22.079], [-0.257, 9.089, 22.074], [1.416, 6.414, 22.072], [-4.936, 11.766, 22.082], [-3.265, 9.09, 22.081], [-3.154, 7.311, 23.804], [-1.484, 4.64, 23.79], [0.191, 1.954, 23.797], [-6.161, 7.301, 23.808], [-4.497, 4.632, 23.803], [1.191, 9.985, 23.792], [2.866, 7.289, 23.798], [-3.493, 12.649, 23.82], [-1.817, 9.989, 23.802], [-0.147, 7.3, 23.792], [1.532, 4.633, 23.805], [-4.827, 9.983, 23.808]]}, "structure_relaxed_in_r2scan": {"lattice_angstrom": [[4.012, 8.024, 0.0], [-8.024, 8.024, 0.0], [-1.243, -1.78, 40.6]], "species": ["B", "B", "B", "B", "B", "B", "B", "B", "B", "B", "B", "B", "B", "B", "B", "B", "B", "B", "B", "B", "B", "B", "B", "B", "Mg", "Mg", "Mg", "Mg", "Mg", "Mg", "Mg", "Mg", "Mg", "Mg", "Mg", "Mg", "P", "P", "P", "P", "P", "P", "In", "In", "In", "In", "In", "In", "P", "P", "P", "P", "P", "P", "Al", "Al", "Al", "Al", "Al", "Al", "P", "P", "P", "P", "P", "P", "In", "In", "In", "In", "In", "In", "P", "P", "P", "P", "P", "P", "Al", "Al", "Al", "Al", "Al", "Al", "P", "P", "P", "P", "P", "P", "In", "In", "In", "In", "In", "In", "P", "P", "P", "P", "P", "P", "Al", "Al", "Al", "Al", "Al", "Al", "P", "P", "P", "P", "P", "P", "In", "In", "In", "In", "In", "In", "P", "P", "P", "P", "P", "P", "Al", "Al", "Al", "Al", "Al", "Al", "Mg", "P", "P", "P", "P", "P", "P", "Mg", "Mg", "Mg", "Mg", "Mg", "Mg", "Mg", "Mg", "Mg", "Mg", "Mg", "Mg", "B", "B", "B", "B", "B", "B", "B", "B", "B", "B", "B", "B", "B", "B", "B", "B", "B", "B", "B", "B", "B", "B", "B", "B", "Mg", "Mg", "Mg", "Mg", "Mg", "Mg", "Mg", "Mg", "Mg", "Mg", "Mg", "Mg", "B", "B", "B", "B", "B", "B", "B", "B", "B", "B", "B", "B", "B", "B", "B", "B", "B", "B", "B", "B", "B", "B", "B", "B", "Mg", "Mg", "Mg", "Mg", "Mg", "Mg", "Mg", "Mg", "Mg", "Mg", "Mg", "Mg", "B", "B", "B", "B", "B", "B", "B", "B", "B", "B", "B", "B", "B", "B", "B", "B", "B", "B", "B", "B", "B", "B", "B", "B", "Mg", "Mg", "Mg", "Mg", "Mg", "Mg", "Mg", "Mg", "Mg", "Mg", "Mg", "Mg"], "cartesian_positions_angstrom": [[-1.799, 7.297, -15.019], [-5.145, 12.636, -15.006], [-6.387, 8.196, -14.997], [2.657, 8.199, -15.0], [0.981, 10.896, -14.996], [-0.129, 4.639, -15.018], [-3.372, 8.205, -15.0], [-3.133, 4.63, -14.994], [-0.36, 8.21, -15.005], [-0.027, 2.832, -15.001], [1.202, 7.29, -14.996], [-1.457, 1.916, -14.989], [1.304, 5.553, -14.991], [-2.031, 10.914, -14.971], [-5.047, 10.88, -14.978], [-2.133, 12.632, -14.97], [-4.807, 7.284, -14.972], [-1.691, 5.563, -14.986], [-6.493, 9.932, -14.969], [-0.463, 9.988, -14.967], [-3.815, 15.306, -14.954], [-3.479, 9.983, -14.952], [-3.703, 13.548, -14.938], [-4.694, 5.532, -14.934], [-1.524, 3.744, -13.508], [1.368, 3.729, -13.501], [-1.927, 9.131, -13.459], [1.083, 9.092, -13.414], [-4.92, 9.042, -13.379], [-6.237, 6.362, -13.313], [2.721, 6.364, -13.312], [-3.204, 6.461, -13.255], [-0.468, 11.794, -13.254], [-3.697, 11.795, -13.241], [-0.261, 6.523, -13.206], [0.087, 0.903, -13.155], [2.131, 8.035, -11.468], [-1.869, 7.824, -11.431], [-6.083, 8.076, -11.422], [-2.068, 12.056, -11.398], [-5.725, 12.15, -11.365], [-2.429, 4.037, -11.347], [-1.991, 9.972, -9.922], [-2.011, 2.026, -9.877], [-5.992, 10.11, -9.869], [-6.023, 6.034, -9.839], [2.015, 6.081, -9.815], [-2.028, 5.938, -9.761], [0.007, 2.03, -8.315], [-3.983, 10.012, -8.308], [-0.01, 9.998, -8.303], [0.009, 6.012, -8.264], [-4.003, 14.072, -8.26], [-4.044, 6.029, -8.243], [-3.997, 12.03, -7.012], [-0.012, 12.013, -7.001], [0.006, 0.031, -6.992], [0.012, 4.004, -6.982], [-0.008, 8.025, -6.982], [-4.019, 8.038, -6.977], [-2.007, 12.032, -5.686], [-6.022, 8.033, -5.678], [2.022, 4.008, -5.691], [2.007, 8.028, -5.689], [-2.009, 4.01, -5.695], [-2.01, 8.023, -5.679], [-2.006, 10.03, -4.14], [-6.018, 6.018, -4.14], [-6.018, 10.03, -4.14], [2.006, 6.018, -4.14], [2.006, 10.03, -4.14], [-2.006, 6.018, -4.14], [0.0, 10.03, -2.588], [-4.012, 6.018, -2.588], [-4.012, 10.03, -2.588], [-4.012, 14.041, -2.588], [0.0, 2.006, -2.588], [0.0, 6.018, -2.588], [0.0, 12.035, -1.294], [-4.012, 8.024, -1.294], [-4.012, 12.035, -1.294], [0.0, 0.0, -1.294], [0.0, 4.012, -1.294], [0.0, 8.024, -1.294], [-2.006, 12.035, 0.0], [-6.018, 8.024, 0.0], [2.006, 4.012, 0.0], [2.006, 8.024, 0.0], [-2.006, 4.012, 0.0], [-2.006, 8.024, 0.0], [-2.006, 10.03, 1.552], [-6.018, 6.018, 1.552], [-6.018, 10.03, 1.552], [2.006, 6.018, 1.552], [2.006, 10.03, 1.552], [-2.006, 6.018, 1.552], [0.0, 10.03, 3.104], [-4.012, 6.018, 3.104], [-4.012, 10.03, 3.104], [-4.012, 14.041, 3.104], [0.0, 2.006, 3.104], [0.0, 6.018, 3.104], [0.0, 12.035, 4.398], [-4.012, 8.024, 4.398], [-4.012, 12.035, 4.398], [0.0, 0.0, 4.398], [0.0, 4.012, 4.398], [0.0, 8.024, 4.398], [-2.002, 12.052, 5.704], [-6.008, 8.02, 5.7], [2.002, 4.015, 5.708], [2.003, 8.013, 5.709], [-2.006, 4.009, 5.692], [-2.006, 8.012, 5.69], [-2.021, 10.022, 7.209], [-2.002, 6.009, 7.228], [-1.984, 2.01, 7.235], [-6.005, 10.024, 7.246], [2.067, 6.011, 7.268], [-2.055, 14.054, 7.265], [-0.011, 10.018, 8.728], [0.01, 1.954, 8.767], [-3.99, 10.073, 8.769], [-4.02, 6.024, 8.874], [0.017, 5.98, 8.873], [-4.002, 14.06, 8.888], [0.067, 8.102, 10.106], [-0.083, 11.917, 10.133], [-3.949, 12.028, 10.152], [-4.11, 8.151, 10.143], [0.153, 3.852, 10.162], [3.971, 8.059, 10.199], [-2.003, 5.962, 10.493], [-1.993, 3.696, 11.367], [-1.992, 8.201, 11.432], [-6.06, 8.277, 11.452], [-5.886, 11.863, 11.465], [1.927, 8.156, 11.509], [-1.98, 11.93, 11.522], [-4.949, 9.999, 13.343], [-1.848, 10.014, 13.39], [1.269, 9.972, 13.384], [0.23, 1.933, 13.428], [-0.125, 7.356, 13.443], [-3.505, 12.635, 13.493], [-4.525, 4.631, 13.501], [-3.153, 7.317, 13.535], [2.854, 7.281, 13.592], [-1.499, 4.65, 13.586], [-6.16, 7.255, 13.608], [1.517, 4.675, 13.618], [-0.257, 9.106, 15.029], [-0.377, 10.864, 15.047], [-3.397, 10.862, 15.045], [-3.276, 9.108, 15.047], [-1.38, 2.833, 15.088], [0.067, 3.733, 15.078], [2.748, 9.105, 15.102], [-3.046, 5.518, 15.081], [-0.041, 5.54, 15.076], [-7.724, 8.202, 15.095], [-4.614, 6.417, 15.096], [-2.942, 3.737, 15.099], [-4.72, 8.207, 15.104], [-3.606, 14.432, 15.103], [-1.602, 6.45, 15.09], [-1.708, 8.205, 15.094], [-6.392, 10.856, 15.116], [-4.947, 11.763, 15.121], [-6.275, 9.105, 15.12], [-1.943, 11.765, 15.12], [1.299, 8.201, 15.13], [-2.046, 13.517, 15.131], [-5.053, 13.533, 15.139], [1.404, 6.442, 15.144], [-3.155, 7.317, 16.857], [-1.492, 4.632, 16.858], [0.184, 1.958, 16.868], [-6.165, 7.307, 16.873], [-4.501, 4.624, 16.86], [1.185, 9.981, 16.85], [2.854, 7.316, 16.878], [-3.491, 12.646, 16.875], [-1.824, 9.982, 16.839], [-0.156, 7.321, 16.861], [1.524, 4.627, 16.875], [-4.83, 9.984, 16.86], [-1.731, 8.194, 18.586], [-0.062, 5.518, 18.58], [-6.412, 10.865, 18.6], [-4.74, 8.192, 18.59], [-3.068, 5.516, 18.58], [-1.399, 2.841, 18.588], [-7.748, 8.193, 18.596], [-2.065, 13.541, 18.596], [-0.396, 10.864, 18.584], [1.277, 8.192, 18.594], [-5.076, 13.54, 18.594], [-3.403, 10.864, 18.594], [-1.577, 6.423, 18.582], [0.093, 3.748, 18.587], [-6.256, 9.099, 18.6], [-4.586, 6.424, 18.585], [-2.915, 3.748, 18.582], [2.769, 9.099, 18.597], [-3.581, 14.447, 18.592], [-1.912, 11.77, 18.594], [-0.24, 9.1, 18.587], [1.432, 6.424, 18.593], [-4.922, 11.773, 18.598], [-3.247, 9.101, 18.587], [-3.16, 7.308, 20.349], [-1.488, 4.634, 20.346], [0.184, 1.958, 20.356], [-6.166, 7.308, 20.357], [-4.496, 4.633, 20.35], [1.187, 9.982, 20.351], [2.859, 7.309, 20.356], [-3.495, 12.657, 20.358], [-1.822, 9.983, 20.354], [-0.15, 7.308, 20.349], [1.522, 4.632, 20.354], [-4.83, 9.983, 20.359], [-1.733, 8.194, 22.114], [-0.061, 5.519, 22.102], [-6.414, 10.869, 22.118], [-4.741, 8.193, 22.119], [-3.071, 5.52, 22.102], [-1.398, 2.846, 22.112], [-7.751, 8.193, 22.118], [-2.069, 13.542, 22.116], [-0.396, 10.869, 22.112], [1.275, 8.193, 22.112], [-5.076, 13.541, 22.113], [-3.405, 10.87, 22.121], [-1.576, 6.424, 22.104], [0.097, 3.749, 22.11], [-6.257, 9.098, 22.122], [-4.585, 6.424, 22.111], [-2.914, 3.75, 22.104], [2.77, 9.096, 22.117], [-3.582, 14.444, 22.116], [-1.911, 11.773, 22.116], [-0.239, 9.097, 22.113], [1.433, 6.422, 22.108], [-4.918, 11.773, 22.12], [-3.248, 9.098, 22.12], [-3.16, 7.314, 23.845], [-1.487, 4.641, 23.834], [0.185, 1.955, 23.839], [-6.169, 7.305, 23.852], [-4.499, 4.634, 23.847], [1.184, 9.987, 23.835], [2.861, 7.293, 23.846], [-3.496, 12.652, 23.865], [-1.823, 9.991, 23.854], [-0.148, 7.304, 23.839], [1.525, 4.634, 23.849], [-4.828, 9.984, 23.859]]}}, {"contact_face": "(0001)", "contact_strains_percent": [6.7, 2.7], "area_angstrom2": 80.5, "formula": "Al20B72In20Mg47P45", "electron_barrier_eV": 0.39, "hole_barrier_eV": 1.85, "interface_energy_J_per_m2": 0.08, "k_mesh": [6, 2, 1], "largest_force_eV_per_angstrom": 0.097, "relaxation_settled": true, "thickest_mixed_layer_angstrom": 1.2, "contact_atoms": 119, "contact_atoms_over_3.6_angstrom_from_the_semiconductors": 97, "structure_from_the_learned_potential": {"lattice_angstrom": [[4.012, 4.012, 0.0], [-12.035, 8.024, 0.0], [3.858, -3.931, 40.404]], "species": ["B", "B", "B", "B", "B", "B", "B", "B", "B", "B", "B", "B", "B", "B", "B", "B", "B", "B", "Mg", "Mg", "Mg", "Mg", "Mg", "Mg", "Mg", "Mg", "Mg", "P", "P", "P", "P", "P", "Mg", "In", "In", "In", "In", "In", "P", "P", "P", "P", "P", "Al", "Al", "Al", "Al", "Al", "P", "P", "P", "P", "P", "In", "In", "In", "In", "In", "P", "P", "P", "P", "P", "Al", "Al", "Al", "Al", "Al", "P", "P", "P", "P", "P", "In", "In", "In", "In", "In", "P", "P", "P", "P", "P", "Al", "Al", "Al", "Al", "Al", "P", "P", "P", "P", "P", "In", "In", "In", "In", "In", "P", "P", "P", "P", "P", "Al", "Al", "Al", "Al", "Al", "Mg", "P", "P", "P", "P", "P", "Mg", "Mg", "Mg", "Mg", "Mg", "Mg", "Mg", "Mg", "Mg", "B", "B", "B", "B", "B", "B", "B", "B", "B", "B", "B", "B", "B", "B", "B", "B", "B", "B", "Mg", "Mg", "Mg", "Mg", "Mg", "Mg", "Mg", "Mg", "Mg", "B", "B", "B", "B", "B", "B", "B", "B", "B", "B", "B", "B", "B", "B", "B", "B", "B", "B", "Mg", "Mg", "Mg", "Mg", "Mg", "Mg", "Mg", "Mg", "Mg", "B", "B", "B", "B", "B", "B", "B", "B", "B", "B", "B", "B", "B", "B", "B", "B", "B", "B", "Mg", "Mg", "Mg", "Mg", "Mg", "Mg", "Mg", "Mg", "Mg"], "cartesian_positions_angstrom": [[-1.265, 3.955, -15.045], [-3.003, 4.418, -15.043], [-2.121, 7.547, -15.032], [-10.595, 7.989, -14.999], [-5.699, 8.411, -15.0], [-4.378, 3.064, -15.011], [1.857, 4.828, -14.999], [-8.843, 7.524, -14.981], [2.31, 3.095, -14.981], [0.089, 5.291, -14.984], [-6.586, 5.278, -14.98], [-7.467, 8.881, -14.97], [-0.801, 2.188, -14.959], [-3.467, 6.191, -14.966], [-5.236, 6.647, -14.954], [-7.938, 10.654, -14.949], [-8.37, 5.74, -14.941], [0.971, 1.744, -14.934], [-7.03, 7.097, -13.473], [-2.598, 2.599, -13.454], [-9.282, 9.326, -13.438], [-4.727, 4.792, -13.419], [-1.707, 5.782, -13.402], [-6.136, 10.196, -13.376], [-0.314, 0.366, -13.355], [-3.916, 7.984, -13.316], [0.385, 3.58, -13.272], [-1.861, 4.014, -11.522], [-2.096, 7.961, -11.504], [2.078, 4.066, -11.474], [-5.865, 8.048, -11.383], [-10.212, 8.041, -11.376], [-8.033, 8.044, -10.24], [-5.811, 5.862, -9.934], [-2.03, 2.048, -9.925], [-1.949, 5.98, -9.922], [1.785, 2.185, -9.893], [-6.025, 10.049, -9.766], [-7.923, 6.079, -8.346], [-8.122, 9.975, -8.33], [0.013, 6.031, -8.316], [-3.932, 6.001, -8.297], [-0.081, 2.029, -8.259], [-3.986, 8.019, -7.024], [-3.993, 4.001, -6.991], [-0.009, 4.045, -6.987], [-0.017, 0.012, -7.005], [-8.016, 8.024, -6.932], [-10.045, 8.007, -5.714], [-2.002, 8.036, -5.717], [-5.987, 8.036, -5.717], [2.008, 4.0, -5.708], [-2.002, 4.015, -5.688], [-6.018, 10.03, -4.14], [-2.006, 6.018, -4.14], [-6.018, 6.018, -4.14], [2.006, 2.006, -4.14], [-2.006, 2.006, -4.14], [-8.024, 6.018, -2.588], [0.0, 6.018, -2.588], [-4.012, 6.018, -2.588], [-8.024, 10.03, -2.588], [0.0, 2.006, -2.588], [-8.024, 8.024, -1.294], [-4.012, 4.012, -1.294], [-4.012, 8.024, -1.294], [0.0, 0.0, -1.294], [0.0, 4.012, -1.294], [-10.03, 8.024, 0.0], [-2.006, 8.024, 0.0], [-6.018, 8.024, 0.0], [2.006, 4.012, 0.0], [-2.006, 4.012, 0.0], [-6.018, 10.03, 1.552], [-2.006, 6.018, 1.552], [-6.018, 6.018, 1.552], [2.006, 2.006, 1.552], [-2.006, 2.006, 1.552], [-8.024, 6.018, 3.104], [0.0, 6.018, 3.104], [-4.012, 6.018, 3.104], [-8.024, 10.03, 3.104], [0.0, 2.006, 3.104], [-8.024, 8.024, 4.398], [-4.012, 4.012, 4.398], [-4.012, 8.024, 4.398], [0.0, 0.0, 4.398], [0.0, 4.012, 4.398], [-10.037, 8.002, 5.713], [-1.997, 8.035, 5.71], [-6.018, 8.017, 5.697], [1.998, 3.971, 5.706], [-1.996, 4.036, 5.704], [-2.007, 1.999, 7.152], [-2.077, 6.042, 7.247], [-9.962, 9.993, 7.256], [-5.986, 10.003, 7.264], [-6.064, 6.031, 7.265], [-4.047, 6.063, 8.806], [-7.989, 9.957, 8.822], [0.018, 6.058, 8.805], [-0.021, 1.942, 8.811], [-8.032, 5.999, 8.852], [-0.003, 4.003, 10.084], [-4.135, 4.132, 10.157], [-7.901, 11.895, 10.172], [-7.992, 7.978, 10.193], [-4.039, 8.027, 10.194], [-2.01, 1.998, 10.442], [-2.005, 4.203, 11.442], [1.996, 3.809, 11.445], [-2.041, 7.945, 11.49], [-9.985, 8.074, 11.502], [-6.016, 7.952, 11.544], [-9.894, 9.843, 13.366], [-5.486, 5.526, 13.363], [-2.264, 6.275, 13.384], [-6.684, 10.652, 13.438], [-0.066, 4.053, 13.454], [-7.666, 7.636, 13.484], [-4.509, 8.518, 13.502], [-3.179, 3.187, 13.53], [-0.977, 0.917, 13.542], [-3.635, 4.973, 15.0], [0.39, 2.266, 15.002], [-8.54, 11.167, 15.007], [-0.518, 5.854, 15.009], [-4.08, 6.737, 15.015], [-8.088, 9.404, 15.018], [-11.188, 8.507, 15.038], [-4.99, 3.628, 15.039], [-7.19, 5.84, 15.046], [1.261, 5.377, 15.04], [-1.393, 2.744, 15.045], [-8.977, 6.297, 15.059], [-2.715, 8.093, 15.062], [1.727, 3.609, 15.064], [-1.858, 4.505, 15.065], [-9.445, 8.054, 15.078], [-6.311, 8.941, 15.102], [-5.851, 7.202, 15.102], [-5.411, 5.402, 16.797], [-2.297, 6.294, 16.791], [-7.646, 7.624, 16.806], [-4.515, 8.52, 16.805], [-9.871, 9.852, 16.793], [-6.755, 10.743, 16.798], [-0.067, 4.061, 16.795], [-0.955, 0.937, 16.789], [-3.191, 3.174, 16.789], [-3.62, 4.961, 18.498], [-0.499, 5.852, 18.494], [-5.848, 7.186, 18.506], [-2.729, 8.079, 18.503], [-8.078, 9.417, 18.499], [-8.968, 6.295, 18.505], [1.728, 3.621, 18.49], [-11.2, 8.525, 18.493], [-1.392, 2.729, 18.491], [-4.976, 3.6, 18.498], [-1.857, 4.494, 18.493], [-7.206, 5.829, 18.507], [-4.086, 6.72, 18.503], [-9.434, 8.058, 18.498], [-6.314, 8.95, 18.504], [0.37, 2.262, 18.49], [-8.543, 11.177, 18.492], [1.262, 5.386, 18.491], [-5.411, 5.394, 20.243], [-2.292, 6.284, 20.239], [-7.642, 7.62, 20.24], [-4.518, 8.514, 20.244], [-9.871, 9.853, 20.229], [-6.752, 10.74, 20.234], [-0.065, 4.057, 20.234], [-0.955, 0.939, 20.23], [-3.186, 3.165, 20.237], [-3.619, 4.955, 21.976], [-0.497, 5.847, 21.972], [-5.847, 7.182, 21.975], [-2.728, 8.074, 21.978], [-8.076, 9.411, 21.959], [-8.967, 6.291, 21.968], [1.73, 3.616, 21.96], [-11.198, 8.519, 21.958], [-1.389, 2.725, 21.967], [-4.974, 3.596, 21.975], [-1.855, 4.488, 21.972], [-7.206, 5.824, 21.975], [-4.084, 6.715, 21.976], [-9.432, 8.053, 21.961], [-6.313, 8.944, 21.968], [0.373, 2.258, 21.96], [-8.541, 11.173, 21.956], [1.265, 5.38, 21.966], [-5.414, 5.392, 23.686], [-2.292, 6.281, 23.678], [-7.644, 7.613, 23.676], [-4.521, 8.512, 23.686], [-9.867, 9.848, 23.658], [-6.752, 10.729, 23.665], [-0.061, 4.051, 23.671], [-0.951, 0.934, 23.666], [-3.18, 3.158, 23.68]]}, "structure_relaxed_in_r2scan": {"lattice_angstrom": [[4.012, 4.012, 0.0], [-12.035, 8.024, 0.0], [3.864, -3.926, 40.431]], "species": ["B", "B", "B", "B", "B", "B", "B", "B", "B", "B", "B", "B", "B", "B", "B", "B", "B", "B", "Mg", "Mg", "Mg", "Mg", "Mg", "Mg", "Mg", "Mg", "Mg", "P", "P", "P", "P", "P", "Mg", "In", "In", "In", "In", "In", "P", "P", "P", "P", "P", "Al", "Al", "Al", "Al", "Al", "P", "P", "P", "P", "P", "In", "In", "In", "In", "In", "P", "P", "P", "P", "P", "Al", "Al", "Al", "Al", "Al", "P", "P", "P", "P", "P", "In", "In", "In", "In", "In", "P", "P", "P", "P", "P", "Al", "Al", "Al", "Al", "Al", "P", "P", "P", "P", "P", "In", "In", "In", "In", "In", "P", "P", "P", "P", "P", "Al", "Al", "Al", "Al", "Al", "Mg", "P", "P", "P", "P", "P", "Mg", "Mg", "Mg", "Mg", "Mg", "Mg", "Mg", "Mg", "Mg", "B", "B", "B", "B", "B", "B", "B", "B", "B", "B", "B", "B", "B", "B", "B", "B", "B", "B", "Mg", "Mg", "Mg", "Mg", "Mg", "Mg", "Mg", "Mg", "Mg", "B", "B", "B", "B", "B", "B", "B", "B", "B", "B", "B", "B", "B", "B", "B", "B", "B", "B", "Mg", "Mg", "Mg", "Mg", "Mg", "Mg", "Mg", "Mg", "Mg", "B", "B", "B", "B", "B", "B", "B", "B", "B", "B", "B", "B", "B", "B", "B", "B", "B", "B", "Mg", "Mg", "Mg", "Mg", "Mg", "Mg", "Mg", "Mg", "Mg"], "cartesian_positions_angstrom": [[-1.272, 3.957, -15.027], [-3.011, 4.437, -15.028], [-2.134, 7.555, -15.027], [-10.602, 8.004, -14.992], [-5.711, 8.414, -14.999], [-4.397, 3.055, -15.01], [1.848, 4.834, -14.987], [-8.853, 7.523, -14.982], [2.304, 3.108, -14.976], [0.084, 5.314, -14.983], [-6.606, 5.279, -14.986], [-7.472, 8.897, -14.972], [-0.804, 2.205, -14.962], [-3.484, 6.192, -14.976], [-5.242, 6.666, -14.97], [-7.952, 10.652, -14.955], [-8.373, 5.759, -14.952], [0.958, 1.742, -14.943], [-7.028, 7.113, -13.498], [-2.601, 2.64, -13.48], [-9.295, 9.321, -13.465], [-4.778, 4.806, -13.467], [-1.72, 5.769, -13.426], [-6.143, 10.212, -13.424], [-0.338, 0.373, -13.393], [-3.915, 7.99, -13.354], [0.419, 3.59, -13.314], [-1.814, 3.999, -11.507], [-2.081, 7.942, -11.508], [2.085, 4.047, -11.467], [-5.849, 8.035, -11.391], [-10.208, 8.02, -11.382], [-8.024, 8.031, -10.282], [-5.8, 5.851, -9.945], [-2.027, 2.03, -9.926], [-1.941, 5.966, -9.92], [1.786, 2.161, -9.898], [-6.014, 10.032, -9.758], [-7.914, 6.068, -8.329], [-8.114, 9.966, -8.316], [0.02, 6.024, -8.299], [-3.926, 5.994, -8.286], [-0.079, 2.017, -8.246], [-3.983, 8.009, -7.026], [-3.992, 3.996, -6.994], [-0.006, 4.034, -6.991], [-0.015, 0.0, -7.008], [-8.013, 8.015, -6.934], [-10.044, 8.009, -5.7], [-1.999, 8.032, -5.701], [-5.984, 8.033, -5.703], [2.008, 4.002, -5.694], [-2.001, 4.014, -5.677], [-6.018, 10.03, -4.14], [-2.006, 6.018, -4.14], [-6.018, 6.018, -4.14], [2.006, 2.006, -4.14], [-2.006, 2.006, -4.14], [-8.024, 6.018, -2.588], [0.0, 6.018, -2.588], [-4.012, 6.018, -2.588], [-8.024, 10.03, -2.588], [0.0, 2.006, -2.588], [-8.024, 8.024, -1.294], [-4.012, 4.012, -1.294], [-4.012, 8.024, -1.294], [0.0, 0.0, -1.294], [0.0, 4.012, -1.294], [-10.03, 8.024, 0.0], [-2.006, 8.024, 0.0], [-6.018, 8.024, 0.0], [2.006, 4.012, 0.0], [-2.006, 4.012, 0.0], [-6.018, 10.03, 1.552], [-2.006, 6.018, 1.552], [-6.018, 6.018, 1.552], [2.006, 2.006, 1.552], [-2.006, 2.006, 1.552], [-8.024, 6.018, 3.104], [0.0, 6.018, 3.104], [-4.012, 6.018, 3.104], [-8.024, 10.03, 3.104], [0.0, 2.006, 3.104], [-8.024, 8.024, 4.398], [-4.012, 4.012, 4.398], [-4.012, 8.024, 4.398], [0.0, 0.0, 4.398], [0.0, 4.012, 4.398], [-10.036, 8.008, 5.701], [-1.999, 8.035, 5.698], [-6.018, 8.019, 5.686], [2.0, 3.981, 5.696], [-1.997, 4.032, 5.694], [-2.0, 2.001, 7.18], [-2.063, 6.037, 7.252], [-9.961, 10.001, 7.26], [-5.988, 10.007, 7.266], [-6.049, 6.03, 7.268], [-4.037, 6.071, 8.799], [-7.988, 9.961, 8.815], [0.016, 6.063, 8.809], [-0.006, 1.947, 8.814], [-8.026, 6.004, 8.835], [0.003, 4.007, 10.078], [-4.132, 4.142, 10.153], [-7.891, 11.894, 10.167], [-7.985, 7.979, 10.185], [-4.036, 8.036, 10.185], [-2.004, 2.004, 10.46], [-2.002, 4.225, 11.419], [2.008, 3.798, 11.421], [-2.038, 7.957, 11.468], [-9.977, 8.078, 11.484], [-6.01, 7.948, 11.508], [-9.895, 9.839, 13.401], [-5.484, 5.488, 13.404], [-2.262, 6.297, 13.416], [-6.688, 10.691, 13.467], [-0.07, 4.058, 13.491], [-7.641, 7.645, 13.498], [-4.538, 8.515, 13.52], [-3.165, 3.201, 13.543], [-0.988, 0.912, 13.552], [-3.628, 4.983, 15.0], [0.375, 2.259, 15.0], [-8.547, 11.165, 15.009], [-0.509, 5.867, 15.004], [-4.087, 6.732, 15.011], [-8.085, 9.416, 15.014], [-11.189, 8.516, 15.03], [-4.993, 3.624, 15.029], [-7.206, 5.834, 15.037], [1.251, 5.375, 15.031], [-1.388, 2.75, 15.036], [-8.966, 6.311, 15.048], [-2.719, 8.098, 15.046], [1.727, 3.618, 15.05], [-1.864, 4.503, 15.05], [-9.445, 8.054, 15.06], [-6.321, 8.939, 15.077], [-5.85, 7.207, 15.077], [-5.416, 5.401, 16.827], [-2.297, 6.296, 16.823], [-7.643, 7.626, 16.841], [-4.521, 8.517, 16.839], [-9.871, 9.851, 16.822], [-6.75, 10.743, 16.829], [-0.067, 4.061, 16.832], [-0.959, 0.934, 16.827], [-3.187, 3.178, 16.828], [-3.616, 4.97, 18.501], [-0.496, 5.86, 18.499], [-5.847, 7.194, 18.513], [-2.724, 8.088, 18.507], [-8.074, 9.426, 18.502], [-8.968, 6.301, 18.512], [1.732, 3.627, 18.493], [-11.192, 8.533, 18.494], [-1.39, 2.736, 18.496], [-4.983, 3.601, 18.5], [-1.862, 4.493, 18.498], [-7.21, 5.829, 18.514], [-4.091, 6.718, 18.507], [-9.442, 8.056, 18.501], [-6.317, 8.95, 18.511], [0.366, 2.26, 18.494], [-8.55, 11.173, 18.495], [1.259, 5.385, 18.496], [-5.412, 5.396, 20.245], [-2.293, 6.288, 20.242], [-7.642, 7.624, 20.241], [-4.521, 8.516, 20.245], [-9.872, 9.854, 20.232], [-6.751, 10.745, 20.236], [-0.066, 4.06, 20.231], [-0.957, 0.94, 20.229], [-3.185, 3.168, 20.236], [-3.617, 4.964, 21.984], [-0.495, 5.857, 21.98], [-5.845, 7.194, 21.988], [-2.725, 8.085, 21.986], [-8.073, 9.419, 21.969], [-8.964, 6.302, 21.981], [1.734, 3.626, 21.967], [-11.196, 8.526, 21.965], [-1.386, 2.735, 21.976], [-4.982, 3.6, 21.984], [-1.862, 4.49, 21.981], [-7.212, 5.826, 21.987], [-4.092, 6.719, 21.987], [-9.438, 8.055, 21.971], [-6.321, 8.945, 21.981], [0.367, 2.26, 21.967], [-8.545, 11.177, 21.963], [1.259, 5.38, 21.975], [-5.419, 5.398, 23.657], [-2.292, 6.288, 23.649], [-7.644, 7.625, 23.659], [-4.528, 8.518, 23.664], [-9.871, 9.853, 23.634], [-6.75, 10.74, 23.644], [-0.06, 4.056, 23.648], [-0.956, 0.935, 23.641], [-3.177, 3.165, 23.65]]}}], "notes_on_the_results": {"notes": ["in cells 1 and 2 the two interfaces together are rich in the semiconductor's anions, as the search could choose among a face's endings and add atoms; a real contact with fewer to draw on could have another barrier", "the search could add or remove atoms at the chemical potentials given, as if from a reservoir, and the interface energy includes what that gained; had the two crystals been their only source, with pure elements left over or the alloy's proportions shifted, the same cells would give 0.82 J/m², or less if those elements reacted in turn", "along (001) this ordered alloy is a stack of pure planes, and the search tried only three of each face's four endings, so which parent compound's layer meets the contact, and a surplus of up to a plane, may come from that limit or from only a slight preference"]}, "run_times": ["structure search with the learned potential PET-MAD, 8 runs (153 to 262 atoms): 602 to 1,200 s each on 16 vCPUs (AMD EPYC, Intel Xeon).", "r²SCAN relaxation in our DFT code, 2 runs (204 to 259 atoms): 175 to 517 s each on 16 vCPUs (AMD EPYC).", "r²SCAN single point in our DFT code (259 atoms): 3,145 s on 16 vCPUs (AMD EPYC).", "r²SCAN single point in our DFT code (204 atoms): 476 s on 16 vCPUs (Intel Xeon)."]}